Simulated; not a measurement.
{"formula": "BaPt4B4", "space_group": "I4/m", "property": "electric field gradients and quadrupole couplings", "method": {"name": "r²SCAN", "program": "dft", "known_error": "These runs use's own PAW data, which differ from the ground state's."}, "notes": ["The gradients are for atoms at rest. Vzz is the tensor's principal value of largest size. A coupling is the size of eQVzz/h, for the isotope's tabulated quadrupole moment Q (Stone, IAEA, INDC(NDS)-0833, 2021).", "Spin–orbit coupling is left out, which can move the gradients at and beside Pt. In our tests it moved some heavy elements' by next to nothing, and Bi's in Bi₂Se₃ by over half.", "We haven't compared a gradient at Pt with measurement, so the known error doesn't cover it."], "caution": "Some of these results are doubtful; see the notes after them.", "values": {"sites": {"Ba": {"Vzz_1e21_V_per_m2": 13.9, "asymmetry": 0.0, "isotope": "137Ba", "quadrupole_coupling_size_MHz": 79.4, "highest_NQR_line_MHz": 39.7}, "Pt": {"Vzz_1e21_V_per_m2": -11.9, "asymmetry": 0.12, "Vzz_axis": "at right angles to c (towards a neighbouring B)"}, "B": {"Vzz_1e21_V_per_m2": -0.97, "asymmetry": 0.99, "isotope": "11B", "quadrupole_coupling_size_MHz": 0.953, "highest_NQR_line_MHz": 0.549}}}, "structure": {"cell": {"a": 8.499, "c": 3.534}, "sites": [["Ba", "2a", 0, 0, 0], ["Pt", "8h", 0.166, 0.4162, 0], ["B", "8h", 0.2249, 0.6759, 0]], "relaxed_in": "r²SCAN", "starting_structure": "a calculated one from the Alexandria database"}, "ground_state": {"method": "r²SCAN", "program": "dft", "energy_above_hull_meV_per_atom": 77, "magnetic_order": "none"}, "notes_on_the_results": {"notes": ["Among the atoms of Pt, Vzz lies along 2 different directions.", "By Löwdin's projections in the DFT code, Pt's d orbitals hold 8.73 electrons, and dxy + dx²−y² − (dxz + dyz)/2 − dz² is +0.07, with z along the axis of Vzz. These counts move charge from anions to cations, so they compare only between sites with like neighbours, and to about 0.03 electron. A positive imbalance makes Vzz more positive, but uneven p orbitals, which aren't counted, often outweigh it.", "The gradient at Pt is what is left of large parts that cancel.", "At Ba and B, a coarser mesh of k-points may change the gradient by up to a quarter, or by 0.04 × 10²¹ V/m² where it is small.", "Where the asymmetry is near 1, Vzz's sign and axis say little."]}, "run_times": {"this_property": ["r²SCAN single point with electric field gradients (9 atoms, 3,000 k-points): 78 s on 4 vCPUs (Intel Xeon).", "r²SCAN single point with electric field gradients on a coarser k-mesh as a check (9 atoms, 1,440 k-points): 59 s on 4 vCPUs (Intel Xeon).", "r²SCAN single point (9 atoms, 648 k-points): 26 s on 4 vCPUs (Intel Xeon).", "Together these used 11 vCPU-minutes."]}}